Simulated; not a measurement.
{"formula": "EuBe3O4", "space_group": "P-62c", "property": "refractive index and optical absorption", "method": {"name": "r²SCAN by independent particles, moved to HSE06's gap, without excitons, local fields, phonons or spin–orbit coupling", "program": "dft", "known_error": "We have no test on magnets, and in our tests on 54 other crystals with direct gaps over 1.2 eV, it missed the refractive index measured below the gap by 3% on average."}, "notes": ["The onsets share the error of HSE06's gap. In our tests on three rock-salt chalcogenides of divalent europium, HSE06's gap was 1 to 1.5 eV narrower than the measured one, and we have no test on its other compounds.", "The remaining notes are on the crystal's structure and ground state.", "r²SCAN can make the volume of a compound of divalent Eu 5% too small.", "r²SCAN puts europium's filled 4f states too high, so the real gap may be much wider than r²SCAN's.", "r²SCAN can choose the wrong magnetic order, or give one to a crystal that really has none."], "caution": "Some of these results are doubtful; see the notes after them.", "values": {"refractive_index_at_long_wavelengths": 1.86, "electronic_permittivity": 3.47, "refractive_index_at_589_nm": 1.96, "refractive_index_at_589_nm_by_polarisation": {"across c": 1.99, "along c": 1.91}, "birefringence_at_long_wavelengths": 0.035, "birefringence_at_589_nm": 0.081, "abbe_number": null, "onset_of_direct_absorption_at_1_per_μm_eV": 2.83, "onset_above_band_gap_eV": 0.37, "onset_of_direct_absorption_at_10_per_μm_eV": 2.95, "direct_absorption_at_589_nm_per_μm": 0, "efficiency_of_an_ideal_solar_cell_0.5_μm_thick_by_direct_absorption_percent": 7.2}, "structure": {"cell": {"a": 4.574, "c": 8.908}, "sites": [["Eu", "2c", "1/3", "2/3", 0.25], ["Be", "2a", 0, 0, 0], ["Be", "4f", "1/3", "2/3", 0.571], ["O", "2d", "2/3", "1/3", 0.25], ["O", "6g", 0.3355, 0, 0]], "relaxed_in": "r²SCAN", "starting_structure": "a calculated one, made by putting other elements into a structure from the Materials Project or the Crystallography Open Database and relaxing it with the learned potential PET-OMat"}, "ground_state": {"method": "r²SCAN", "program": "dft", "energy_above_hull_meV_per_atom": 25, "magnetic_order": "ferromagnetic", "kind_of_order_is_decided_in_this_method": false}, "notes_on_the_results": {"notes": ["Every transition is moved up by 1.80 eV, which makes the least direct gap 2.49 eV, as in HSE06. The band gap in HSE06 is 2.46 eV, and without phonons nothing is absorbed between the two.", "The transition across r²SCAN's least direct gap, at Γ, is weak: its Kane energy 2|p|²/m is 0.01 eV, as a mean over polarisations (0.02 across c and 0.00 along c). That is summed over the 2 transitions within about 0.03 eV of the lowest. No transition at that point up to 3.0 eV higher has a mean Kane energy of 1 eV.", "Direct absorption that is under 1 per μm, but can still matter in a thick piece, begins at the least direct gap of 2.49 eV.", "The polarisations' onsets lie close together: their spread, from where one reaches 1 per μm to where all do, is 0.02 eV.", "Up to 9 eV, the mean ε₂, smoothed by 0.1 eV, has peaks of 3.3 at 3.3 eV, 1.3 at 5.4 eV and 1.7 at 8.3 eV.", "The mean index rises by 0.1464 from 656 to 486 nm, for an Abbe number of 6.6, which doesn't count, since the crystal absorbs at or near those wavelengths.", "Sunlight (AM1.5G) offers 6.8 mA/cm² above the band gap of 2.46 eV, of which a film 500 nm thick on a mirror, with no reflection at its front, absorbs 3.6. With only the radiative loss of a perfect absorber with that gap, a film's efficiency would be 7.2%. That is as uncertain as the absorption near the edge.", "The shift exceeds the gap that it corrects, so the strength of the absorption near the edge is uncertain. Where that absorption is strong, the index is uncertain too, even at long wavelengths. In a magnet one shift for all transitions is crude, and those within an ion's own shell, which colour many such crystals, are missing. r²SCAN misplaces the f levels of Eu, so the transitions from or to them are unreliable.", "The remaining notes are on the crystal's structure and ground state.", "The magnetic order is undecided, since the lowest states are too close to rank with confidence.", "The gap depends on the order: in r²SCAN and on the same k-points, another state, with opposed spins and no net moment, has a gap that is 0.07 eV wider."]}, "run_times": {"this_property": ["HSE06 single point with band energies (16 atoms, 75 k-points, bands at 6 k-points, spin-polarised): 49 s on 16 vCPUs (Intel Xeon).", "r²SCAN single point with independent-particle optics (16 atoms, 384 k-points, 118 bands, k·p interpolation between the k-points, spin-polarised): 2.9 min on 4 vCPUs (Intel Xeon).", "r²SCAN single point with independent-particle optics (16 atoms, 384 k-points, 1 k-point for the optics, 44 empty bands, spin-polarised): 2.6 min on 4 vCPUs (Intel Xeon).", "Together these used 35 vCPU-minutes."]}}